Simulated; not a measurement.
{"formula": "C7H6N2S2", "space_group": "P2_1/c", "property": "effective masses", "method": {"name": "r²SCAN+rVV10 without spin–orbit coupling or phonons, as the bare bands' conductivity masses, averaged over each edge's carriers at 300 K", "program": "The DFT code and BoltzTraP2 26.3.1", "known_error": "We have no test on crystals of molecules, whose masses depend strongly on the functional, and whose real carriers often hop as small polarons."}, "notes": ["A carrier's mass is the harmonic mean over directions.", "The distance to the next band is the least at one k-point, among the states within 0.1 eV of the edge.", "Coordinates of k are in the reciprocal axes of the conventional cell.", "The remaining notes are on the crystal's structure and ground state.", "In a crystal of molecules, the gap in r²SCAN+rVV10 was typically 35 to 45% narrower than by G₀W₀ in our tests."], "structure": {"cell": {"a": 5.206, "b": 13.166, "c": 11.569, "beta": 111.74}, "sites": [["C", "4e", -0.0093, 0.0726, 0.2514], ["C", "4e", 0.0374, 0.5726, 0.6388], ["C", "4e", 0.125, 0.507, 0.3484], ["C", "4e", 0.1542, 0.7178, 0.5531], ["C", "4e", 0.2623, 0.0598, 0.3353], ["C", "4e", 0.3093, 0.5859, 0.7227], ["C", "4e", 0.4258, 0.5192, 0.8214], ["H", "4e", 0.1329, 0.6347, 0.2358], ["H", "4e", 0.2662, 0.146, 0.1305], ["H", "4e", 0.3351, 0.5171, 0.4133], ["H", "4e", 0.3496, 0.1114, 0.413], ["H", "4e", 0.4048, 0.2086, 0.0458], ["H", "4e", 0.3633, 0.029, 0.6138], ["N", "4e", 0.041, 0.147, 0.9527], ["N", "4e", 0.3002, 0.1436, 0.049], ["S", "4e", 0.1199, 0.689, 0.9522], ["S", "4e", 0.454, 0.6934, 0.6829]], "relaxed_in": "r²SCAN+rVV10", "starting_structure": "a measured one from the Crystallography Open Database"}, "values": {"electron_mass_mₑ": 2.8, "electron_masses_by_direction_mₑ": {"along b": 1.6, "at 21° from a": 3.6, "at 16° from [101]": 6.3}, "electron_density_of_states_mass_mₑ": 2.6, "effective_density_of_conduction_states_at_300_K_per_cm3": 1.1e+20, "conduction_bottom_at": "zone-boundary point k = (0.5, 0, 0)", "distance_to_the_next_conduction_band_eV": 0.0, "hole_mass_mₑ": 2.3, "hole_masses_by_direction_mₑ": {"along b": 1.4, "at 6° from c": 1.9, "at 6° from the normal to the bc plane": 16}, "hole_density_of_states_mass_mₑ": 3.2, "effective_density_of_valence_states_at_300_K_per_cm3": 1.4e+20, "valence_top_at": "Γ", "distance_to_the_next_valence_band_eV": 0.1}, "ground_state": {"method": "r²SCAN+rVV10", "program": "dft", "energy_above_hull_meV_per_atom": 236, "magnetic_order": "none"}, "notes_on_the_results": {"notes": ["The remaining notes are on the crystal's structure and ground state.", "Its volume ends 6% smaller than in the measured structure from which it began. The calculation leaves out thermal and zero-point expansion."]}, "run_times": {"this_property": ["r²SCAN+rVV10 single point with band energies, 7 runs (68 atoms, 20 k-points): from 20 s (bands at 1 k-point) to 3.0 min (bands at 320 k-points) on 16 vCPUs (Intel Xeon), summing to 7.8 min.", "BoltzTraP2, band interpolation and Boltzmann transport (68 atoms, 10 bands, 484 irreducible k-points): 16 s on 4 vCPUs (AMD EPYC).", "Together these used 2.1 vCPU-hours."]}}